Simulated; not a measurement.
{"formula": "CuNi3O4", "space_group": "Cmmm", "property": "Bader charges", "method": {"name": "r²SCAN+U (U = 3 eV on Cu and 2.4 eV on Ni), with Bader's analysis of the density", "program": "our DFT code", "known_error": "In our tests on over 100 crystals, our DFT code's and VASP's mean charges of an element differed by 0.01 e in the median, and by about 0.3 e at most, in perchlorates, where our DFT code's match a calculation with all the electrons."}, "notes": ["A Bader charge is not an oxidation state: in a salt it's usually smaller, and in an alloy it also counts how the atoms share the space.", "Our own script averages the atoms' charges, and gives any maximum of the density on a bond between two like atoms of a non-metal or metalloid to those atoms.", "The remaining notes are on the crystal's structure and ground state.", "In our tests on ten oxides and oxychlorides of divalent Cu, the gap in r²SCAN with a U missed measured ones by 0.4 eV on average, and was from 1.0 too narrow to 0.4 too wide.", "r²SCAN+U can choose the wrong magnetic order, or give one to a crystal that really has none.", "Where Cu is beyond divalent, the gap and the moments can be false: r²SCAN with a U gave both to LaCuO₃, whose films are paramagnetic metals (Wang et al., arXiv:2504.07369, 2025)."], "caution": "The crystal's structure or ground state is in some doubt; see the notes after the results.", "structure": {"cell": {"a": 5.833, "b": 8.761, "c": 2.904}, "sites": [["Cu", "2a", 0, 0, 0], ["Ni", "2b", 0.5, 0, 0], ["Ni", "4f", 0.25, 0.25, 0.5], ["O", "4h", 0.2368, 0, 0.5], ["O", "4i", 0, 0.2706, 0]], "relaxed_in": "r²SCAN+U (U = 3 eV on Cu and 2.4 eV on Ni)", "starting_structure": "a calculated one from the Materials Project"}, "values": {"mean_charges_e": {"Cu": 1.18, "Ni": 1.3, "O": -1.27}, "mean_basin_volumes_Å3": {"Cu": 8.6, "Ni": 8.4, "O": 10.1}}, "ground_state": {"method": "r²SCAN+U", "program": "our DFT code", "energy_above_hull_meV_per_atom": 35, "magnetic_order": "antiferromagnetic", "kind_of_order_is_decided_in_this_method": false}, "notes_on_the_results": {"notes": ["The remaining notes are on the crystal's structure and ground state.", "Another structure of this formula, one from the Materials Project in space group C2/m, lies 18 meV per atom below the crystal.", "The magnetic order is undecided, since the lowest states are too close to rank with confidence."]}, "run_times": {"this_property": ["Our DFT code, r²SCAN+U single point with Bader charges (16 atoms, 300 k-points, spin-polarised): 29 s on 16 vCPUs (AMD EPYC)."]}}